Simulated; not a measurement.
{"formula": "InGa3Al", "space_group": "C2/m", "property": "optical response and colour of a metal", "method": {"name": "r²SCAN", "program": "dft", "known_error": "In our tests on 21 metals, its reflectance near 633 nm missed the measured one by 4 percentage points in the median, but by 19 to 28 in copper, TiN and AuAl₂, and in an earlier test by 38 in VN."}, "notes": ["The spectrum is that of independent particles, without local fields or spin–orbit coupling. The free electrons' damping isn't calculated, but taken as 0.1 eV. The transitions between bands are smeared by 0.1 eV, and their lifetimes, which would smooth peaks and dips, are left out.", "A reflectance is a flat surface's at normal incidence, and the colour is that of its mirror reflection in daylight. They and ε are means over polarisations. The film is free-standing and has that mean ε, and the sunlight is AM1.5G. The sphere is far smaller than the wavelength, and a value for a range is a mean over photon energy.", "The lowest plasmon is taken as the first energy at which ε₁ rises through zero with an ε₂ under 2, or under 5 if that zero is sharp. The strongest peak of energy loss can lie far higher. Over 8 eV ε₁ often grazes zero, so the plasmon can be many eV wide, and another zero could have counted. Its energy hasn't been tested against measurement."], "values": {"unscreened_plasma_energy_of_free_electrons_eV": 7.31, "least_unscreened_plasma_energy_over_polarisations_eV": 6.7, "polarisation_of_plasmon_and_onset": "in the direction in which the crystal conducts best", "lowest_plasmon_eV": 13.14, "interband_onset_eV": null, "reflectance_percent": {"450 nm": 86, "550 nm": 85, "633 nm": 84, "650 nm": 84}, "permittivity_at_633_nm": {"ε1": -41, "ε2": 32}, "interband_ε2": {"0.5 eV": 190, "0.75 eV": 144, "1 eV": 95, "1.25 eV": 69, "1.5 eV": 48, "2 eV": 29, "3 eV": 8.4, "5 eV": 1.9}, "plasmonic_quality_−ε1/ε2_at_633_nm": 1.3, "colour_CIELAB": {"L*": 94, "a*": 0, "b*": -1, "C*": 1}, "sunlight_absorbed_by_an_opaque_piece_percent": 15, "daylight_through_a_10_nm_film_percent": 9, "width_of_hyperbolic_range_eV": 0.0, "absorption_of_a_small_sphere_in_water_um2_per_um3": {"400 to 700 nm": 4.4, "700 to 1350 nm": 1.3}, "mean_interband_ε2_from_800_to_2500_nm": 103}, "structure": {"cell": {"a": 18.446, "b": 3.839, "c": 5.78, "beta": 99.41}, "sites": [["In", "4i", 0.0242, 0, 0.2576], ["Ga", "4i", 0.1772, 0, 0.9286], ["Ga", "4i", 0.3531, 0, 0.7441], ["Ga", "4i", 0.406, 0, 0.3036], ["Al", "4i", 0.2611, 0, 0.337]], "relaxed_in": "r²SCAN", "starting_structure": "a calculated one from the Alexandria database"}, "ground_state": {"method": "r²SCAN", "program": "dft", "energy_above_hull_meV_per_atom": 96, "magnetic_order": "none"}, "notes_on_the_results": {"notes": ["The free electrons' plasma energy is 7.31 eV (8.0 along b, 7.2 perpendicular to the ab plane and 6.7 along a). The plasmon is given for light polarised in the direction in which the crystal conducts best. With the transitions between bands, the lowest plasmon lies at 13.14 eV, where that polarisation's ε₁ rises through zero and ε₂, with the free electrons' part, is 0.11.", "For light polarised in the direction in which the crystal conducts best, the ε₂ of the transitions between bands is already over 1 at 0.3 eV, the lowest energy that is looked at, so no onset is given. A clear window, in which it stays under 1 just above the plasmon, is looked for only where the plasmon lies under 5 eV.", "The absorption of a small sphere of it in water has no strong, clear peak between 0.5 and 5 eV, but rises to 53 μm² per μm³ by 5 eV. The sphere's plasmon needs ε₁ near −3.5 and a small ε₂."]}, "run_times": {"this_property": ["r²SCAN single point with independent-particle optics (10 atoms, 336 k-points, 168-point k-mesh for the optics, 118 bands, k·p interpolation between the k-points): 38 s on 16 vCPUs (AMD EPYC)."]}}